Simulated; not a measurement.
{"formula": "GdCl2", "space_group": "R3m", "property": "relaxed structure and formation energy", "method": {"name": "r²SCAN+rVV10", "program": "dft", "known_error": "On layered crystals in our tests, it missed measured formation enthalpies by 0.08 eV per atom and volumes by 1.9% on average. Its competing phases and elements may have used any of our builds. Put on one zero, their energies agreed within 0.13 meV per atom in nine of ten, but about one magnetic run in fifty ended in another state."}, "notes": ["The hull is built from a list of measured and predicted phases of these elements, in the same method. Most of those were relaxed by a learned potential and then loosely by DFT, which in a few left the potential's cell as it was.", "A label such as Cl1 counts that element's sites, in the structure's order.", "The formation energy is relative to ferromagnetic hcp Gd and Cl₂ molecules.", "r²SCAN+rVV10 can choose the wrong magnetic order, or give one to a crystal that really has none."], "caution": "Some of these results are doubtful; see the notes after them.", "structure": {"cell": {"a": 3.731, "c": 19.39}, "sites": [["Gd", "3a", 0, 0, 0], ["Cl", "3a", 0, 0, 0.2432], ["Cl", "3a", 0, 0, 0.4234]], "relaxed_in": "r²SCAN+rVV10", "before_relaxation": {"source": "a calculated one from the Alexandria database", "space_group": "R3m", "cell": {"a": 3.812, "c": 21.374}, "sites": [["Gd", "3a", 0, 0, 0], ["Cl", "3a", 0, 0, 0.2528], ["Cl", "3a", 0, 0, 0.4139]]}}, "values": {"formation_energy_eV_per_atom": -2.429, "energy_above_hull_meV_per_atom": 0, "cohesive_energy_eV_per_atom": 4.73, "band_gap_eV": 0.66, "gap_is_direct": false, "least_direct_gap_eV": 1.44, "density_g_per_cm3": 4.86, "volume_Å3_per_atom": 25.97, "magnetic_order": "ferromagnetic", "kind_of_order_is_decided_in_this_method": false, "net_moment_μB_per_formula_unit": 8.0, "dimensions_of_bonding": 2, "is_polar": true, "nearest_neighbours_Å": {"Gd–Cl": 2.77}, "neighbours": {"Gd": "6 Cl at 2.77 Å and 6 Gd at 3.73 Å [GdCl₆ trigonal prism]", "Cl1": "3 Gd at 2.77 Å", "Cl2": "3 Gd at 2.77 Å"}, "lowest_mixture_of_other_formulas": [{"formula": "Gd2Cl3", "space_group": "C2/m", "share_of_atoms": 0.556, "formation_energy_eV_per_atom": -2.192, "structure_is_from": "the Materials Project"}, {"formula": "GdCl3", "space_group": "P6_3/m", "share_of_atoms": 0.444, "formation_energy_eV_per_atom": -2.69, "structure_is_from": "the Materials Project"}], "energy_above_that_mixture_meV_per_atom": -15}, "notes_on_the_results": {"notes": ["DFT reaches this structure both by itself and after a learned potential has taken the relaxation's first steps. No distortion of lower symmetry was looked for, except any that an order of spins or orbitals brings, so the crystal may be unstable against one.", "Through its 6 Cl, Gd shares edges with 6 Gd.", "The strongest bonds, judged by their lengths, form layers, and the shortest contact between those is Cl–Cl at 3.67 Å.", "Another structure of this formula, one built by analogy with a form of SmCl₂, in space group P-42_1m, lies 122 meV per atom above the crystal.", "The magnetic order is undecided, since the lowest states are too close to rank with confidence.", "The gap depends on the order: in r²SCAN+rVV10 and on the same k-points, another state, with opposed spins and no net moment, has a gap that is 0.27 eV wider.", "The band gap runs from the top of the valence bands at the zone-boundary point k = (0, 0, 1.5) in the majority spin to the bottom of the conduction bands at Γ in the other. The least direct gap within one spin lies at the zone-boundary point k = (0, 0, 1.5). Here k is in the reciprocal axes of the conventional cell.", "At its size, the gap in r²SCAN+rVV10 is typically 20 to 40% too narrow, by our tests, and can be under half the real one."]}, "run_times": {"relaxation_and_ground_state": ["The learned potential PET-OMat, first guess at the structure, which DFT may not use (3 atoms): 9 s on 4 vCPUs (Intel Xeon).", "r²SCAN+rVV10 single point, 15 runs (spin-polarised): from 4 s (3 atoms, 196 k-points, light settings) to 10 s (3 atoms, 512 k-points) on 4 vCPUs, summing to 1.8 min.", "r²SCAN+rVV10 single point, 3 runs (12 atoms, 64 k-points, spin-polarised, light settings): 5 to 14 s each on 16 vCPUs, summing to 24 s.", "r²SCAN+rVV10 relaxation, 6 runs (3 atoms, spin-polarised): from 5 s (108 k-points, 2 steps) to 16 s (242 k-points, 10 steps) on 4 vCPUs (AMD EPYC), summing to 55 s.", "r²SCAN+rVV10 relaxation (6 atoms, 256 k-points, spin-polarised, 4 steps): 10 s on 16 vCPUs (Intel Xeon).", "r²SCAN+rVV10 single point with band energies, 2 runs (3 atoms, 512 k-points, spin-polarised): 14 s (bands at 14 k-points) and 18 s (bands at 154 k-points) on 4 vCPUs (Intel Xeon).", "Together these used 23 vCPU-minutes."]}}